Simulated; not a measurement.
{"formula": "La2Co4GaGe3", "space_group": "P-4m2", "property": "orbital make-up of the electronic states", "method": {"name": "r²SCAN, with Löwdin's projections of the states", "program": "our DFT code", "known_error": "In our tests on 61 crystals, our DFT code and VASP agreed within 0.05 eV on a centre and 1 point on a share nine times in ten, but another choice of orbitals often changes a share by 10 to 60% of itself, and typically moves a centre by 0.1 eV, or by 0.3 for an early metal's d and 0.7 for a metal's p."}, "notes": ["Our DFT code projects the states on free atoms' orbitals, made orthogonal by Löwdin's method, and our own script averages over energy, so counts and shares are approximate.", "A shell's centre is the mean energy of the middle 80% of its filled states, over all its element's atoms, and its marks are the means around their 10% and 90% points. Its count includes its share of the bonds, so a formally empty shell has one too.", "Energies are from the Fermi level, and states are counted down to −12 eV, or −17 for La 5d, Ga 4s, Ga 4p, Ge 4s and Ge 4p. A shell may have gaps between its marks, so its centre is a mean and needn't be a level. Weight in a distant band can pull a mark far out, and the centre too.", "Densities of states are of both spins, and are converged to about 5%, except beside narrow peaks and in dips. Those at the Fermi level are averaged over about 0.1 eV, so beside a steep edge they take in its tail.", "The rest of the states lies in shells that aren't named, such as most elements' outer s, or in no orbital, as between the atoms. Most metals' empty p shells aren't projected on, so their neighbours' counts and shares take in part of that weight.", "The d shell of La is wide enough to take in part of the neighbours' states, so its weight in the filled states and at the Fermi level can be too high.", "The f shell of La is empty in the free atom, so its count is mixed in from other states, and its weight in the filled states and at the Fermi level depends much on the projection.", "The remaining notes are on the crystal's structure and ground state.", "r²SCAN puts the magnetic metals Cr, Fe and Co too low in energy beside many of their compounds, so one that has been made can seem unstable, most of all where that element is among its competing phases.", "r²SCAN can give a metal moments that are too large, or that the real one lacks, and can choose the wrong order."], "caution": "The crystal's structure or ground state is in some doubt; see the notes after the results.", "values": {"filled_shells": {"La 5d": {"electrons_per_atom": 2.3, "centre_eV": -2.69, "lower_mark_eV": -8.0, "upper_mark_eV": -0.4}, "La 4f": {"electrons_per_atom": 0.2, "centre_eV": -1.61, "lower_mark_eV": -4.7, "upper_mark_eV": -0.2}, "Co 3d": {"electrons_per_atom": 7.9, "centre_eV": -1.87, "lower_mark_eV": -3.5, "upper_mark_eV": -0.6}, "Ga 4s": {"electrons_per_atom": 1.2, "centre_eV": -6.41, "lower_mark_eV": -9.3, "upper_mark_eV": -2.3}, "Ga 4p": {"electrons_per_atom": 2.2, "centre_eV": -3.25, "lower_mark_eV": -10.1, "upper_mark_eV": -0.5}, "Ge 4s": {"electrons_per_atom": 1.4, "centre_eV": -8.9, "lower_mark_eV": -10.1, "upper_mark_eV": -4.9}, "Ge 4p": {"electrons_per_atom": 3.1, "centre_eV": -3.07, "lower_mark_eV": -6.0, "upper_mark_eV": -0.9}}, "states_at_the_fermi_level_per_eV_per_atom": 0.69, "mean_states_per_eV_per_atom_in_ranges_from_the_fermi_level": {"−1.5 to 0 eV": 1.17, "−0.3 to 0 eV": 0.67, "0 to 0.3 eV": 0.69, "0 to 1.5 eV": 0.59}, "shares_at_the_fermi_level_percent": {"Co 3d": 51, "La 5d": 19, "Ge 4p": 13, "Ga 4p": 7, "La 4f": 3, "Ge 4s": 1, "the rest": 6}, "states_at_the_fermi_level_per_eV_per_atom_of_its_element": {"La 5d": 0.64, "La 4f": 0.099, "Co 3d": 0.87, "Ga 4s": 0.031, "Ga 4p": 0.45, "Ge 4s": 0.03, "Ge 4p": 0.31}}, "structure": {"cell": {"a": 4.17, "c": 9.956}, "sites": [["La", "2g", 0, 0.5, 0.252], ["Co", "1a", 0, 0, 0], ["Co", "1b", 0.5, 0.5, 0], ["Co", "2g", 0, 0.5, 0.6278], ["Ga", "1c", 0.5, 0.5, 0.5], ["Ge", "1d", 0, 0, 0.5], ["Ge", "2g", 0, 0.5, 0.8737]], "relaxed_in": "r²SCAN", "starting_structure": "a guess, made by putting other elements into a known structure and scaling its cell"}, "ground_state": {"method": "r²SCAN", "program": "our DFT code", "energy_above_hull_meV_per_atom": 92, "magnetic_order": "antiferromagnetic"}, "notes_on_the_results": {"notes": ["Within 1.5 eV of the Fermi level the density of states, per eV and atom and averaged over about 0.1 eV, is highest (1.70) at −1.15 eV. It stays above half of that from −2.23 to −0.33 eV, which reaches beyond those 1.5 eV. Within 1.5 eV of the Fermi level it is lowest (0.42) at +0.95 eV.", "The remaining notes are on the crystal's structure and ground state.", "In its magnetic order, a distortion strains the crystal by up to 0.4% and shifts atoms by up to 0.05 Å, which is averaged out in the structure that is given."]}, "run_times": {"this_property": ["Our DFT code, r²SCAN single point with density of states (20 atoms, 144 k-points, 847-point k-mesh for the density of states, spin-polarised): 15 min on 16 vCPUs (AMD EPYC)."]}}